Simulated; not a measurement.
{"formula": "Sr2Pb2YCu3O8", "space_group": "Pmna", "property": "dielectric response", "method": {"name": "r²SCAN finite displacements for the vibrations and the Born charges, by forces and Berry phases, and HSE06 perturbation theory for the electronic permittivity, at 0 K, in its magnetic order", "program": "dft", "known_error": "In our tests of this method on magnetic insulators in which HSE06 gave a value, most of them with a U, the electronic permittivity was typically 5% from the measured one (12 crystals, whose mean errors reached 10%), and the static one typically 7% (15, many measured at room temperature, whose mean errors reached 21%)."}, "notes": ["Perturbation theory here doesn't take r²SCAN with spin, so the electronic permittivity is HSE06's, on the same structure.", "The indices and the reflectance, at normal incidence, hold well below the gap and above the vibrations, and the polarisability is by Clausius and Mossotti's relation. A single permittivity is a mean over directions, and the single index and the reflectance follow from the mean electronic permittivity. The principal indices are listed lowest first, and the birefringence is their spread.", "Tensors have x along a and y in the plane of a and b, and a Born tensor is that of the atom at its site's listed position, with a row for each direction of the field. An element's sites are numbered in the structure's order.", "The listed frequencies are harmonic, at Γ and transverse, with each degenerate set given once, and a negative one is imaginary. Stability away from Γ wasn't calculated.", "The values leave out spin–orbit coupling.", "The remaining notes are on the crystal's structure and ground state.", "r²SCAN binds monovalent Cu in oxides too weakly against divalent Cu and the metal, by about 0.1 eV for each Cu atom in our test against measurement. So it makes Cu₂O unstable against CuO and Cu, though the real one is stable.", "r²SCAN can choose the wrong magnetic order, or give one to a crystal that really has none."], "caution": "Some of these results are doubtful; see the notes after them.", "structure": {"cell": {"a": 5.359, "b": 15.749, "c": 5.429}, "sites": [["Sr", "4h", 0, 0.22, 0.0005], ["Pb", "4h", 0, 0.3874, 0.4915], ["Y", "2a", 0, 0, 0], ["Cu", "2d", 0, 0.5, 0], ["Cu", "4h", 0, 0.1035, 0.5003], ["O", "4g", 0.25, 0.0929, 0.25], ["O", "4g", 0.25, 0.9087, 0.25], ["O", "4h", 0, 0.2502, 0.508], ["O", "4h", 0, 0.3847, 0.065]], "relaxed_in": "r²SCAN", "starting_structure": "a calculated one from the Materials Project"}, "values": {"static_permittivity": null, "electronic_permittivity": 5.39, "ionic_permittivity": null, "refractive_index": 2.32, "principal_refractive_indices": [2.263, 2.337, 2.361], "birefringence": 0.099, "reflectance_below_the_gap": 0.158, "electronic_polarisability_Å3_per_formula_unit": 32.5, "static_permittivity_tensor": null, "electronic_permittivity_tensor": [[5.58, 0, 0], [0, 5.12, 0], [0, 0, 5.46]], "born_charges_e": [{"site": "Sr", "mean": 2.63, "tensor": [[2.44, 0, 0], [0, 3.02, 0.03], [0, 0.1, 2.44]]}, {"site": "Pb", "mean": 2.82, "tensor": [[3.07, 0, 0], [0, 2.37, -0.03], [0, -0.06, 3.01]]}, {"site": "Y", "mean": 4.1, "tensor": [[3.86, 0, 0], [0, 4.53, -0.02], [0, -0.02, 3.9]]}, {"site": "Cu1", "mean": 0.24, "tensor": [[-0.2, 0, 0], [0, 0.84, -0.03], [0, -0.36, 0.1]]}, {"site": "Cu2", "mean": 2.0, "tensor": [[2.27, 0, 0], [0, 1.33, 0], [0, -0.05, 2.39]]}, {"site": "O1", "mean": -2.33, "tensor": [[-2.43, 0, 0.48], [0, -2.08, 0], [0.46, 0, -2.47]]}, {"site": "O2", "mean": -2.36, "tensor": [[-2.44, 0, 0.47], [0, -2.09, 0], [0.47, 0, -2.55]]}, {"site": "O3", "mean": -2.43, "tensor": [[-1.71, 0, 0], [0, -3.86, 0.01], [0, 0.17, -1.71]]}, {"site": "O4", "mean": -2.5, "tensor": [[-3.03, 0, 0], [0, -1.38, 0.01], [0, 0.11, -3.11]]}], "infrared_active_frequencies_cm-1": [-55, 43, 49, 52, 68, 79, 93, 95, 100, 103, 114, 114, 121, 137, 144, 154, 156, 163, 170, 173, 177, 181, 185, 191, 216, 226, 281, 297, 311, 324, 336, 336, 349, 437, 439, 472, 495, 560, 577, 628, 633, 634], "permittivity_that_each_adds": null, "other_optical_frequencies_cm-1": [-109, -68, 16, 35, 38, 71, 78, 85, 86, 92, 97, 97, 118, 126, 126, 130, 138, 142, 143, 153, 172, 173, 179, 181, 181, 182, 187, 191, 192, 230, 244, 264, 265, 267, 308, 316, 316, 324, 334, 365, 377, 429, 455, 475, 500, 504, 517, 555, 624, 629, 641], "highest_polar_longitudinal_frequency_cm-1": 676}, "ground_state": {"method": "r²SCAN", "program": "dft", "energy_above_hull_meV_per_atom": 9, "magnetic_order": "antiferromagnetic"}, "notes_on_the_results": {"notes": ["The static permittivity is too unsure to count as a result. A vibration at Γ is imaginary, at 109i cm⁻¹, so in r²SCAN the crystal would distort, unless zero-point motion or heat holds it. The ions' response holds only at a minimum. Moving the atoms along the vibration at 109i cm⁻¹ would lower the space group to P2_1/c. From the electrons and the real vibrations alone, the static permittivity would be 18.5 along a, 14.4 along b and 18.4 along c, with a mean of 17.1. That leaves out a polar vibration that came out imaginary or at zero, so a real crystal's value may be far higher for a field along that vibration's dipole.", "The lowest optical vibration's kinetic energy is 88% O and 11% Pb, and the highest one's 100% O.", "By site, the lowest vibration's kinetic energy is 87% O4 and 11% Pb.", "Where the gap without exact exchange is narrow or closed, as it is here, HSE06's electronic permittivity can be far off.", "Whether it has a gap depends on its magnetic state, since it is a metal in at least one other that was tried.", "The structure's symmetry forbids piezoelectricity.", "For comparison, the crystal was relaxed again and calculated wholly in PBEsol, with a U of 7 eV on Cu. Its volume there is 0.8% smaller. Its gap on the k-mesh is then 0.75 eV. That gives a mean electronic permittivity of 6.90 and no firm static one, with the lowest vibration at 118i cm⁻¹. That relaxation, and any run in PBEsol with phonons or Berry phases, count in this record's times, but not in its values.", "The remaining notes are on the crystal's structure and ground state.", "The ground state's band edges weren't searched for again with spin–orbit coupling, so its gap with that may be too wide.", "Without a U, the gap in r²SCAN of a compound with moments on an open d shell can be several times too narrow."]}, "run_times": {"this_property": ["r²SCAN finite-difference Γ-point phonons with their ground state (32 atoms, 100 k-points, spin-polarised): 62 min on 16 vCPUs (Intel Xeon).", "r²SCAN single point with Berry-phase polarisation, 31 runs (32 atoms, 147 k-points, spin-polarised): 74 s to 4.3 min each on 16 vCPUs, summing to 82 min.", "HSE06 single point (32 atoms, 18 k-points, spin-polarised): 4.0 min on 16 vCPUs (Intel Xeon).", "HSE06 DFPT permittivity and Born charges with their ground state (32 atoms, 18 k-points, further k-points of its own for the field's response, spin-polarised): 57 min on 32 vCPUs (Intel Xeon).", "PBEsol+U single point, 2 runs (32 atoms, 18 k-points, spin-polarised): 37 to 63 s each on 4 vCPUs (Intel Xeon).", "PBEsol+U single point, 2 runs (32 atoms, spin-polarised): 52 s (100 k-points) and 54 s (96 k-points) on 16 vCPUs (Intel Xeon).", "PBEsol+U search for the lowest filling of the orbitals (32 atoms, 9 k-points, spin-polarised, light settings): 2.0 min on 4 vCPUs (Intel Xeon).", "PBEsol+U relaxation (32 atoms, 50 k-points, spin-polarised, 7 steps): 99 s on 16 vCPUs (Intel Xeon).", "PBEsol+U single point with band energies, 2 runs (32 atoms, 100 k-points, spin-polarised): 52 s (bands at 17 k-points) and 2.7 min (bands at 91 k-points) on 16 vCPUs (Intel Xeon).", "PBEsol+U DFPT Γ-point phonons, permittivity and Born charges with their ground state (32 atoms, 100 k-points, further k-points of its own for the field's response, spin-polarised): 29 min on 16 vCPUs (Intel Xeon).", "Together these used 80 vCPU-hours."]}}